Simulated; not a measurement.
{"formula": "C11H10Cl2CuIN2S2", "space_group": "P-1", "property": "spin–orbit splittings at the band edges", "method": {"name": "r²SCAN with spin–orbit coupling", "program": "dft", "known_error": "In our tests on 11 semiconductors with no atom heavier than tellurium, r²SCAN's split-off energies were typically 5% under the measured ones (in Carrier and Wei, arXiv:cond-mat/0403409), while its gaps are usually too narrow, and its spin splittings have had only one test against measurement (Sakano et al., arXiv:1205.3005)."}, "notes": ["The bands, and so the gap, were made self-consistent with spin–orbit coupling, with no atom moved.", "The crystal has an inversion, which with time reversal keeps every level twofold, so no band's spins are split.", "Coordinates of k are in the reciprocal axes of the conventional cell.", "The remaining notes are on the crystal's structure and ground state.", "r²SCAN binds monovalent Cu in halides too weakly against divalent Cu and the metal, by 0.3 to 0.5 eV for each Cu atom in our tests against measurement. So it makes the real CuCl, CuBr and CuI unstable, and halides with less Cu too stable.", "r²SCAN+rVV10 puts Cu's and Ag's filled d levels too high, so such a compound's gap is typically 0.6 to 1.1 eV too narrow, and can close."], "caution": "The crystal's structure or ground state is in some doubt; see the notes after the results.", "structure": {"cell": {"a": 8.244, "b": 10.109, "c": 10.441, "alpha": 112.62, "beta": 99.93, "gamma": 89.93}, "sites": [["N", "2i", 0.1934, 0.2211, 0.4446], ["N", "2i", 0.2495, 0.1976, 0.7404], ["H", "2i", 0.0419, 0.9686, 0.8096], ["H", "2i", 0.0539, 0.2823, 0.8367], ["H", "2i", 0.0705, 0.3953, 0.5522], ["H", "2i", 0.1423, 0.8089, 0.7236], ["H", "2i", 0.2033, 0.5656, 0.475], ["H", "2i", 0.2242, 0.4072, 0.075], ["H", "2i", 0.331, 0.0627, 0.3316], ["H", "2i", 0.3488, 0.7564, 0.1067], ["H", "2i", 0.4747, 0.2163, 0.2447], ["H", "2i", 0.4623, 0.126, 0.6642], ["Cu", "2i", 0.1101, 0.1064, 0.5448], ["C", "2i", 0.1202, 0.8868, 0.8238], ["C", "2i", 0.1598, 0.3599, 0.4827], ["C", "2i", 0.1869, 0.2761, 0.8543], ["C", "2i", 0.2336, 0.4543, 0.4399], ["C", "2i", 0.2822, 0.3453, 0.9871], ["C", "2i", 0.3056, 0.1749, 0.3609], ["C", "2i", 0.3498, 0.4044, 0.3524], ["C", "2i", 0.386, 0.2614, 0.3125], ["C", "2i", 0.4139, 0.1889, 0.758], ["C", "2i", 0.4521, 0.3345, 0.0048], ["C", "2i", 0.4805, 0.745, 0.1134], ["S", "2i", 0.4112, 0.5848, 0.8312], ["S", "2i", 0.4403, 0.5308, 0.3016], ["I", "2i", 0.1986, 0.8442, 0.4374], ["Cl", "2i", 0.0189, 0.7961, 0.9073], ["Cl", "2i", 0.3124, 0.9722, 0.9286]], "relaxed_in": "r²SCAN+rVV10", "starting_structure": "a measured one from the Crystallography Open Database"}, "values": {"r²SCAN_gap_without_the_coupling_eV": 1.67, "r²SCAN_gap_with_the_coupling_eV": 1.66, "valence_top_at": "zone-boundary point k = (0, 0.5, 0)", "conduction_bottom_at": "zone-boundary point k = (0.5, −0.5, 0)", "valence_spin_splitting_meV": 0, "valence_spin_splitting_coefficient_α_eV_Å": 0, "conduction_spin_splitting_meV": 0, "conduction_spin_splitting_coefficient_α_eV_Å": 0}, "ground_state": {"method": "r²SCAN+rVV10", "program": "dft", "energy_above_hull_meV_per_atom": 289, "magnetic_order": "none"}, "notes_on_the_results": {"notes": ["Without the coupling, neither edge is a threefold level that lies clear of the other bands, so no split-off energy is given.", "The remaining notes are on the crystal's structure and ground state.", "The crystal's relaxation moved far from the starting structure.", "Its volume ends 6% smaller than in the measured structure from which it began. The calculation leaves out thermal and zero-point expansion."]}, "run_times": {"this_property": ["r²SCAN single point, 2 runs (58 atoms): 13 s (18 k-points) and 29 s (60 k-points) on 16 vCPUs (AMD EPYC).", "r²SCAN single point with band energies, 2 runs (58 atoms, 18 k-points): 38 s (bands at 68 k-points) and 46 s (bands at 82 k-points) on 16 vCPUs (AMD EPYC).", "r²SCAN+SOC single point with band energies (58 atoms, 18 k-points, with a search for the band edges over many further k-points): 2.4 min on 16 vCPUs (Intel Xeon).", "Together these used 73 vCPU-minutes."]}}